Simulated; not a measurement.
{"formula": "Ba2Mg4AgGe3", "space_group": "P-4m2", "property": "relaxed structure and formation energy", "method": {"name": "r²SCAN", "program": "our DFT code", "known_error": "On alloys and other crystals with few anions or none in our tests, it missed measured formation enthalpies by 0.05 eV per atom and volumes by 1.5% on average. Its competing phases and elements may have used any of our builds. Put on one zero, their energies agreed within 0.13 meV per atom in nine of ten, but about one magnetic run in fifty ended in another state."}, "notes": ["A learned potential took the relaxation's first steps, and DFT finished it. No distortion of lower symmetry was looked for, except any that an order of spins or orbitals brings, so the crystal may be unstable against one.", "The hull is built from a list of measured and predicted phases of these elements, in the same method. Most of those were relaxed by a learned potential and then loosely by DFT, which in a few left the potential's cell as it was.", "In our tests the cohesive energies of 22 transition metals missed by 0.4 eV per atom on average, and a compound carries its elements' errors in proportion.", "The states at the Fermi level are averaged over about 0.1 eV.", "A label such as Mg1 counts that element's sites, in the structure's order.", "The formation energy is relative to bcc Ba, hcp Mg, fcc Ag and diamond Ge.", "Our list of phases has no other structure of this formula, so none was compared."], "values": {"formation_energy_eV_per_atom": -0.463, "energy_above_hull_meV_per_atom": 50, "cohesive_energy_eV_per_atom": 3.01, "band_gap_eV": 0.0, "states_at_fermi_level_per_eV_per_atom": 0.2, "unenhanced_sommerfeld_coefficient_mJ_per_K2_per_mol_of_atoms": 0.48, "density_g_per_cm3": 4.62, "volume_Å3_per_atom": 25.1, "magnetic_order": "none", "dimensions_of_bonding": 3, "is_polar": false, "nearest_neighbours_Å": {"Mg–Ge": 2.68, "Mg–Ag": 2.74, "Ba–Ag": 3.61}, "neighbours": {"Ba": "2 Ag at 3.61 Å, 6 Ge (2 at 3.61 and 4 at 3.62 Å) and 8 Mg (4 at 3.65 and 4 at 3.67 Å) [1 more Ge at 4.27 Å]", "Mg1 and Mg2": "4 Ge at 2.81 Å, 4 Mg at 3.38 Å and 4 Ba at 3.67 Å", "Mg3": "3 Ge (1 at 2.68 and 2 at 2.74 Å), 2 Ag at 2.74 Å and 4 Ba at 3.65 Å", "Ag": "4 Mg at 2.74 Å, 4 Ge at 3.38 Å and 4 Ba at 3.61 Å", "Ge1": "4 Mg at 2.74 Å, 4 Ag at 3.38 Å and 4 Ba at 3.61 Å", "Ge2": "5 Mg (1 at 2.68 and 4 at 2.81 Å) and 4 Ba at 3.62 Å [1 more Ba at 4.27 Å]"}, "lowest_mixture_of_other_formulas": [{"formula": "BaMg2Ge2", "space_group": "I4/mmm", "share_of_atoms": 0.5, "formation_energy_eV_per_atom": -0.556, "structure_is_from": "the Materials Project"}, {"formula": "BaMgGe", "space_group": "P4/nmm", "share_of_atoms": 0.3, "formation_energy_eV_per_atom": -0.643, "structure_is_from": "the Materials Project"}, {"formula": "MgAg", "space_group": "Pm-3m", "share_of_atoms": 0.2, "formation_energy_eV_per_atom": -0.211, "structure_is_from": "the Materials Project"}], "energy_above_that_mixture_meV_per_atom": 50}, "structure": {"cell": {"a": 4.776, "c": 11.002}, "sites": [["Ba", "2g", 0, 0.5, 0.2534], ["Mg", "1a", 0, 0, 0], ["Mg", "1b", 0.5, 0.5, 0], ["Mg", "2g", 0, 0.5, 0.6218], ["Ag", "1c", 0.5, 0.5, 0.5], ["Ge", "1d", 0, 0, 0.5], ["Ge", "2g", 0, 0.5, 0.8656]], "relaxed_in": "r²SCAN", "before_relaxation": {"source": "a calculated one from the Alexandria database", "space_group": "P-4m2", "cell": {"a": 4.785, "c": 11.164}, "sites": [["Ba", "2g", 0, 0.5, 0.2526], ["Mg", "1a", 0, 0, 0], ["Mg", "1b", 0.5, 0.5, 0], ["Mg", "2g", 0, 0.5, 0.6231], ["Ag", "1c", 0.5, 0.5, 0.5], ["Ge", "1d", 0, 0, 0.5], ["Ge", "2g", 0, 0.5, 0.8656]]}}, "repeats": [{"of": "relaxation and ground state", "report": ["VASP relaxed Ba₂Mg₄AgGe₃ again in r²SCAN, from our DFT code's structure but with its own starting spins, with VASP's own PAW files and energies of the elements. Our DFT code's values are in brackets.", "It has space group P-4m2, with a = 4.759 Å (4.776 Å), c = 11.041 Å (11.002 Å), and no atom shifted by more than 0.008 Å within the cell.", "Formation energy: −0.468 eV per atom (−0.463).", "Volume: 25.01 Å³ per atom (25.10).", "Gap: 0.00 eV (0.00)."], "run_times": {"this_calculation": ["The learned potential PET-OMat, finite-difference Hessian to precondition DFT's relaxation, 2 runs (10 atoms): 11 s each on 4 vCPUs (AMD EPYC)."]}}], "notes_on_the_results": {"notes": ["No moments survive from a start with parallel spins."]}, "run_times": {"relaxation_and_ground_state": ["The learned potential PET-MAD, first guess at the structure, which DFT may not use (10 atoms): 13 s on 4 vCPUs (AMD EPYC).", "Our DFT code, r²SCAN single point, 4 runs (10 atoms): from 9 s (128 k-points, light settings) to 25 s (384 k-points) on 4 vCPUs (AMD EPYC), summing to 70 s.", "Our DFT code, r²SCAN relaxation (10 atoms, 144 k-points, 4 steps): 28 s on 4 vCPUs (AMD EPYC).", "Our DFT code, r²SCAN relaxation (10 atoms, 384 k-points, 5 steps): 15 s on 16 vCPUs (AMD EPYC).", "Our DFT code, r²SCAN single point with band energies (10 atoms, 192 k-points, bands at 101 k-points): 14 s on 16 vCPUs (AMD EPYC).", "Together these used 15 vCPU-minutes."]}}